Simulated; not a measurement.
{"formula": "La2Mg3Cu2", "space_group": "C2/m", "property": "orbital make-up of the electronic states", "method": {"name": "r²SCAN, with Löwdin's projections of the states", "program": "our DFT code", "known_error": "In our tests on 61 crystals, our DFT code and VASP agreed within 0.05 eV on a centre and 1 point on a share nine times in ten, but another choice of orbitals often changes a share by 10 to 60% of itself, and typically moves a centre by 0.1 eV, or by 0.3 for an early metal's d and 0.7 for a metal's p."}, "notes": ["Our DFT code projects the states on free atoms' orbitals, made orthogonal by Löwdin's method, and our own script averages over energy, so counts and shares are approximate.", "A shell's centre is the mean energy of the middle 80% of its filled states, over all its element's atoms, and its marks are the means around their 10% and 90% points. Its count includes its share of the bonds, so a formally empty shell has one too.", "Energies are from the Fermi level, and states are counted down to −12 eV, or −17 for La 5d. A shell may have gaps between its marks, so its centre is a mean and needn't be a level. Weight in a distant band can pull a mark far out, and the centre too.", "Densities of states are of both spins, and are converged to about 5%, except beside narrow peaks and in dips. Those at the Fermi level are averaged over about 0.1 eV, so beside a steep edge they take in its tail.", "The rest of the states lies in shells that aren't named, such as most elements' outer s, or in no orbital, as between the atoms. Most metals' empty p shells aren't projected on, so their neighbours' counts and shares take in part of that weight.", "The d shell of La is wide enough to take in part of the neighbours' states, so its weight in the filled states and at the Fermi level can be too high.", "The f shell of La is empty in the free atom, so its count is mixed in from other states, and its weight in the filled states and at the Fermi level depends much on the projection."], "structure": {"cell": {"a": 9.672, "b": 4.648, "c": 7.417, "beta": 92.72}, "sites": [["La", "4i", 0.3617, 0, 0.6497], ["Mg", "2a", 0, 0, 0], ["Mg", "4i", 0.3289, 0, 0.1367], ["Cu", "4i", 0.0626, 0, 0.6494]], "relaxed_in": "r²SCAN", "starting_structure": "a calculated one from the Alexandria database"}, "values": {"filled_shells": {"La 5d": {"electrons_per_atom": 2.8, "centre_eV": -1.66, "lower_mark_eV": -3.9, "upper_mark_eV": -0.3}, "La 4f": {"electrons_per_atom": 0.1, "centre_eV": -1.43, "lower_mark_eV": -3.4, "upper_mark_eV": -0.2}, "Cu 3d": {"electrons_per_atom": 9.7, "centre_eV": -3.21, "lower_mark_eV": -3.6, "upper_mark_eV": -2.7}}, "states_at_the_fermi_level_per_eV_per_atom": 0.5, "mean_states_per_eV_per_atom_in_ranges_from_the_fermi_level": {"−1.5 to 0 eV": 0.59, "−0.3 to 0 eV": 0.56, "0 to 0.3 eV": 0.61, "0 to 1.5 eV": 0.73}, "shares_at_the_fermi_level_percent": {"La 5d": 56, "La 4f": 5, "Cu 3d": 4, "the rest": 35}, "states_at_the_fermi_level_per_eV_per_atom_of_its_element": {"La 5d": 0.98, "La 4f": 0.093, "Cu 3d": 0.067}}, "ground_state": {"method": "r²SCAN", "program": "our DFT code", "energy_above_hull_meV_per_atom": 29, "magnetic_order": "none"}, "notes_on_the_results": {"notes": ["Within 1.5 eV of the Fermi level the density of states, per eV and atom and averaged over about 0.1 eV, is highest (1.20) at the upper end of that range. Within 1.5 eV of the Fermi level it is lowest (0.40) at the lower end of that range."]}, "run_times": {"this_property": ["Our DFT code, r²SCAN single point with density of states (7 atoms, 405 k-points, 2,304-point k-mesh for the density of states): 36 s on 16 vCPUs (AMD EPYC)."]}}